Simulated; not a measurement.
{"material": "amorphous Sn₃₉Ga₃₇In₂₄ oxide", "family": "amorphous oxide semiconductors", "design": {"base": "In", "second": "Sn", "second_percent": 39, "third": "Ga", "third_percent": 37, "fourth": null, "fourth_percent": 0}, "nominal_atomic_percent": {"Ga": 13.73, "In": 8.91, "O": 62.89, "Sn": 14.47}, "method": "One cell of this glass, which learned potentials quenched from the melt and DFT then relaxed. One cell's values scatter about the glass's. Springs kept the hot anions from pairing. So fast a quench leaves more disorder than a real glass has, and the composition may really crystallise or unmix. VASP then calculated the cells in r²SCAN+rVV10 at one k-point, without spin. A cell counts as relaxed if no force is over 0.15 eV/Å. A learned potential proposes how the ions follow a strain or a field, and directions in which it slides are pinned. That can leave one cell's modulus a fifth too high. The moduli are Voigt's averages, an upper bound. Neighbours are counted within 1.32 times the cation's usual distance to its three nearest anions, and their means are over the cations. The mean bond length averages each kind of bond's median. The formation energy is from the elements' crystals and molecules, whose runs had their own cutoff and k-meshes, with no correction. The electrons' responses are plain r²SCAN's. ε∞ is from our DFT code, by perturbation theory on a 3×3×3 mesh, with the cells as VASP had relaxed them. The ions' part of κ is VASP's, with Born charges from a finite field at one k-point. The spectrum is VASP's, of independent electrons on a 3×3×3 mesh, with the empty bands raised by HSE06's shift. Tauc's line is fitted where α is 30,000 to 200,000 per cm, and no gap is given where it ends well below the cells' lowest transitions. The index is at 633 nm, from our DFT code's ε∞, with that spectrum's dispersion.", "check_against_measurements": {"summary": "Against measurements on dense films and bulk glasses of oxides and oxynitrides, this method's mean error, and its root-mean-square error in a change, were: density 1% low and 5% (45 cases); Young's modulus 18% low and 21% (29 cases); index 1% high and 3% (34 cases); dielectric constant κ 3% low and 37% (76 cases); Tauc gap 13% low and 23% (31 cases, and 1 with no value). Over amorphous materials of all sorts, they were 1% high and 2% for 50 bond lengths, and 1% high and 13% for 53 coordination numbers. No formation energy or thermal conductivity was compared. Those cases had ε∞ from VASP's finite field at one k-point, so the index and κ with our DFT code's ε∞ haven't been compared with measurements.", "properties": {"density": {"bar": "met", "least_change_taken_as_resolved": "12%"}, "Young's modulus": {"bar": "missed, with an error in a change of 21% (23% among films), against a bar of 11% and 64% for predicting no change", "least_change_taken_as_resolved": "26%"}, "refractive index": {"bar": "missed, with an error in a change of 4.1% among films, against a bar of 3.5% and 19% for predicting no change", "least_change_taken_as_resolved": "7%"}, "dielectric constant κ": {"bar": "missed, with an error in a change of 37% (45% among films), against a bar of 15% and 90% for predicting no change", "least_change_taken_as_resolved": "57%"}, "mean bond length": {"bar": "missed, with an error in a change of 2.7% among films, against a bar of 2% and 22% for predicting no change", "least_change_taken_as_resolved": "4%"}, "mean coordination number": {"bar": "missed, with an error in a change of 13% (15% among films), against a bar of 10% and 69% for predicting no change", "least_change_taken_as_resolved": "17%"}}}, "atoms_in_the_cell": {"Ga": 13, "In": 9, "O": 61, "Sn": 14}, "density_g_per_cm3": 6.297, "youngs_modulus_gpa": 138.758, "mean_coordination": 5.417, "mean_bond_length_angstrom": 2.037, "formation_energy_ev_per_atom": -1.854, "static_dielectric_constant": 14.096, "refractive_index": 2.086, "bulk_modulus_gpa": 129.073, "shear_modulus_gpa": 52.527, "electronic_dielectric_constant": 4.158, "hse06_gap_between_levels_at_gamma_ev": 2.492, "failures": [], "structure_from_the_learned_potential": {"cubic_cell_side_angstrom": 10.661, "positions_angstrom": {"Ga": [[0.319, 0.687, 9.265], [2.349, 0.869, 7.168], [5.167, 3.826, 3.695], [6.996, 6.028, 1.735], [2.57, 4.11, 6.315], [1.432, 6.689, 7.081], [8.412, 1.373, 4.336], [5.565, 5.756, 6.548], [7.318, 9.214, 1.079], [3.59, 6.476, 4.34], [8.648, 6.94, 6.814], [10.226, 5.446, 1.352], [4.499, 8.729, 7.16]], "In": [[4.621, 0.165, 4.886], [7.777, 10.181, 6.924], [0.879, 3.876, 3.38], [8.06, 4.707, 4.617], [3.742, 9.249, 1.949], [5.284, 3.848, 10.158], [1.498, 3.755, 9.409], [5.259, 0.193, 9.854], [10.394, 2.409, 6.502]], "O": [[0.781, 0.374, 1.74], [7.925, 10.396, 4.864], [7.514, 8.081, 10.257], [9.588, 1.612, 10.271], [7.794, 1.9, 2.661], [0.41, 8.897, 3.394], [1.82, 6.819, 4.981], [9.535, 0.73, 7.679], [7.231, 7.751, 2.409], [3.633, 7.306, 2.62], [4.102, 0.546, 1.115], [8.653, 6.262, 8.651], [1.861, 4.981, 7.778], [8.927, 10.033, 1.731], [4.352, 9.181, 9.039], [7.299, 3.216, 9.955], [0.692, 7.447, 8.751], [10.094, 7.352, 0.77], [5.808, 3.947, 5.465], [5.584, 7.248, 7.832], [10.637, 4.833, 10.237], [3.007, 10.132, 3.729], [10.384, 6.516, 6.284], [3.453, 2.479, 6.51], [8.547, 7.705, 4.937], [8.823, 8.564, 7.63], [3.7, 4.833, 3.191], [10.217, 3.391, 1.881], [3.158, 4.134, 0.183], [7.108, 10.619, 8.867], [3.857, 10.542, 6.739], [8.8, 2.912, 5.24], [1.645, 1.967, 10.487], [5.386, 8.828, 0.698], [5.606, 5.809, 0.462], [1.827, 10.413, 8.638], [1.157, 2.146, 8.029], [3.763, 5.447, 5.934], [9.809, 5.571, 3.478], [6.8, 0.381, 0.643], [4.761, 2.061, 9.068], [5.007, 2.93, 1.504], [1.026, 3.754, 5.393], [2.812, 7.93, 7.389], [3.442, 6.906, 10.19], [10.141, 1.303, 3.677], [2.057, 8.876, 0.67], [5.372, 4.53, 8.11], [6.961, 1.714, 6.992], [1.142, 0.771, 5.732], [10.339, 9.67, 10.053], [2.229, 2.234, 3.071], [5.357, 7.073, 4.868], [7.443, 5.695, 6.297], [5.924, 9.346, 6.013], [5.212, 1.912, 3.91], [6.674, 4.812, 3.086], [8.399, 5.309, 0.821], [1.347, 5.512, 2.027], [5.696, 9.953, 3.223], [9.189, 3.36, 8.085]], "Sn": [[8.111, 1.72, 8.797], [6.792, 8.482, 4.284], [8.772, 4.571, 9.601], [2.975, 2.22, 1.227], [5.467, 7.49, 9.848], [1.235, 0.363, 3.78], [10.562, 7.225, 4.391], [5.338, 2.787, 7.143], [3.21, 5.862, 1.313], [2.292, 8.535, 9.329], [0.116, 9.151, 1.355], [9.453, 7.939, 9.473], [5.947, 1.211, 2.178], [9.606, 1.461, 1.634]]}}, "structure_relaxed_by_dft": {"cubic_cell_side_angstrom": 10.648, "positions_angstrom": {"Ga": [[0.328, 0.696, 9.263], [2.357, 0.867, 7.165], [5.152, 3.816, 3.688], [6.98, 6.022, 1.732], [2.57, 4.098, 6.309], [1.432, 6.672, 7.07], [8.382, 1.379, 4.334], [5.557, 5.742, 6.536], [7.308, 9.21, 1.075], [3.584, 6.474, 4.327], [8.636, 6.917, 6.814], [10.206, 5.446, 1.355], [4.498, 8.714, 7.145]], "In": [[4.626, 0.166, 4.883], [7.774, 10.16, 6.911], [0.923, 3.9, 3.376], [8.072, 4.71, 4.59], [3.735, 9.243, 1.946], [5.272, 3.842, 10.149], [1.488, 3.751, 9.401], [5.245, 0.194, 9.828], [10.376, 2.397, 6.489]], "O": [[0.795, 0.379, 1.742], [7.913, 10.372, 4.844], [7.502, 8.056, 10.245], [9.569, 1.616, 10.27], [7.782, 1.914, 2.648], [0.4, 8.906, 3.4], [1.814, 6.835, 4.958], [9.531, 0.718, 7.673], [7.238, 7.743, 2.409], [3.641, 7.301, 2.608], [4.089, 0.546, 1.104], [8.632, 6.242, 8.644], [1.868, 4.972, 7.777], [8.917, 10.034, 1.73], [4.346, 9.163, 9.03], [7.278, 3.198, 9.944], [0.684, 7.431, 8.741], [10.069, 7.35, 0.779], [5.785, 3.935, 5.466], [5.586, 7.232, 7.82], [10.621, 4.834, 10.221], [3.011, 10.121, 3.73], [10.37, 6.485, 6.272], [3.454, 2.466, 6.5], [8.545, 7.704, 4.933], [8.825, 8.552, 7.618], [3.676, 4.822, 3.18], [10.227, 3.399, 1.892], [3.147, 4.126, 0.184], [7.098, 10.585, 8.854], [3.873, 10.531, 6.74], [8.777, 2.917, 5.243], [1.624, 1.959, 10.478], [5.379, 8.808, 0.703], [5.572, 5.799, 0.474], [1.838, 10.397, 8.636], [1.159, 2.149, 8.016], [3.748, 5.452, 5.926], [9.796, 5.587, 3.455], [6.791, 0.393, 0.627], [4.738, 2.058, 9.052], [4.998, 2.93, 1.508], [1.019, 3.751, 5.388], [2.803, 7.923, 7.369], [3.431, 6.892, 10.16], [10.123, 1.299, 3.687], [2.049, 8.851, 0.674], [5.375, 4.525, 8.109], [6.953, 1.697, 6.983], [1.143, 0.758, 5.731], [10.324, 9.661, 10.04], [2.23, 2.224, 3.077], [5.353, 7.071, 4.854], [7.436, 5.675, 6.276], [5.927, 9.329, 6.005], [5.214, 1.906, 3.91], [6.658, 4.809, 3.086], [8.377, 5.292, 0.814], [1.354, 5.528, 2.013], [5.696, 9.943, 3.206], [9.175, 3.344, 8.073]], "Sn": [[8.1, 1.701, 8.796], [6.79, 8.475, 4.275], [8.761, 4.548, 9.589], [2.96, 2.212, 1.227], [5.457, 7.479, 9.833], [1.232, 0.351, 3.784], [10.544, 7.231, 4.39], [5.338, 2.781, 7.135], [3.214, 5.861, 1.299], [2.283, 8.519, 9.316], [0.112, 9.148, 1.354], [9.438, 7.925, 9.464], [5.938, 1.214, 2.169], [9.605, 1.476, 1.646]]}}, "run_times": ["melt and quench on the learned potential PET-MAD-S 1.6, 6 runs (97 to 100 atoms): 4,520 to 6,127 s each on 4 vCPUs (Intel Xeon).", "r²SCAN response to a field in our DFT code, 4 runs (97 atoms): 26 to 35 s each on one H100."]}